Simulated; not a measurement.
{"formula": "La2Pt5Zn3", "space_group": "Ibam", "property": "electric field gradients and quadrupole couplings", "method": {"name": "r²SCAN", "program": "dft", "known_error": "These runs use's own PAW data, which differ from the ground state's."}, "notes": ["The gradients are for atoms at rest. Vzz is the tensor's principal value of largest size. A coupling is the size of eQVzz/h, for the isotope's tabulated quadrupole moment Q (Stone, IAEA, INDC(NDS)-0833, 2021). A site's number counts its element's sites in the structure's order.", "Spin–orbit coupling is left out, which can move the gradients at and beside Pt. In our tests it moved some heavy elements' by next to nothing, and Bi's in Bi₂Se₃ by over half."], "caution": "Some of these results are doubtful; see the notes after them.", "values": {"sites": {"La": {"Vzz_1e21_V_per_m2": -1.67, "asymmetry": 0.86, "isotope": "139La", "quadrupole_coupling_size_MHz": 8.31, "highest_NQR_line_MHz": 1.64}, "Pt1": {"Vzz_1e21_V_per_m2": -28.9, "asymmetry": 0.78, "Vzz_axis": "along c"}, "Pt2": {"Vzz_1e21_V_per_m2": -18.3, "asymmetry": 0.76, "Vzz_axis": "at 64° to its shortest bond (to Zn)"}, "Pt3": {"Vzz_1e21_V_per_m2": -28.1, "asymmetry": 0.08, "Vzz_axis": "at 21° to its shortest bond (to Zn)"}, "Zn1": {"Vzz_1e21_V_per_m2": -4.38, "asymmetry": 0.26, "isotope": "67Zn", "quadrupole_coupling_size_MHz": 12.9, "highest_NQR_line_MHz": 3.83}, "Zn2": {"Vzz_1e21_V_per_m2": 4.23, "asymmetry": 0.95, "isotope": "67Zn", "quadrupole_coupling_size_MHz": 12.5, "highest_NQR_line_MHz": 3.33}}}, "structure": {"cell": {"a": 10.722, "b": 12.441, "c": 5.774}, "sites": [["La", "8j", 0.2284, 0.1251, 0], ["Pt", "4a", 0, 0, 0.25], ["Pt", "8g", 0, 0.2897, 0.25], ["Pt", "8j", 0.1754, 0.3956, 0], ["Zn", "4b", 0.5, 0, 0.25], ["Zn", "8j", 0.0958, 0.8557, 0]], "relaxed_in": "r²SCAN", "starting_structure": "a calculated one from the Alexandria database"}, "ground_state": {"method": "r²SCAN", "program": "dft", "energy_above_hull_meV_per_atom": 71, "magnetic_order": "none"}, "notes_on_the_results": {"notes": ["By Löwdin's projections in the DFT code, Pt1's d orbitals hold 9.23 electrons, and dxy + dx²−y² − (dxz + dyz)/2 − dz² is +0.10, with z along the axis of Vzz; Pt2's d orbitals hold 9.21 electrons, and dxy + dx²−y² − (dxz + dyz)/2 − dz² is +0.08, with z along the axis of Vzz; Pt3's d orbitals hold 9.15 electrons, and dxy + dx²−y² − (dxz + dyz)/2 − dz² is +0.01, with z along the axis of Vzz. These counts move charge from anions to cations, so they compare only between sites with like neighbours, and to about 0.03 electron. A positive imbalance makes Vzz more positive, but uneven p orbitals, which aren't counted, often outweigh it.", "The gradient at Pt1, Pt2 and Pt3 is what is left of large parts that cancel.", "At La, Zn1 and Zn2, a coarser mesh of k-points may change the gradient by up to a quarter, or by 0.04 × 10²¹ V/m² where it is small.", "We haven't compared a gradient at Pt1, Pt2 and Pt3 with measurement, so the known error doesn't cover it.", "Where the asymmetry is near 1, Vzz's sign and axis say little."]}, "run_times": {"this_property": ["r²SCAN single point with electric field gradients (20 atoms, 540 k-points): 2.0 min on 16 vCPUs (Intel Xeon).", "r²SCAN single point with electric field gradients on a coarser k-mesh as a check (20 atoms, 288 k-points): 2.7 min on 4 vCPUs (Intel Xeon).", "r²SCAN single point (20 atoms, 288 k-points): 85 s on 16 vCPUs (Intel Xeon).", "Together these used 66 vCPU-minutes."]}}